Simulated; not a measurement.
{"formula": "Co6Zn2CN", "space_group": "P4/mmm", "property": "Bader charges", "method": {"name": "r²SCAN, with Bader's analysis of the density", "program": "our DFT code", "known_error": "In our tests on over 100 crystals, our DFT code's and VASP's mean charges of an element differed by 0.01 e in the median, and by about 0.3 e at most, in perchlorates, where our DFT code's match a calculation with all the electrons."}, "notes": ["Sites are numbered by element in the order of the structure's list, and are given only where an element's atoms differ by 0.05 e or more.", "A Bader charge is not an oxidation state: in a salt it's usually smaller, and in an alloy it also counts how the atoms share the space.", "Our own script averages the atoms' charges, and gives any maximum of the density on a bond between two like atoms of a non-metal or metalloid to those atoms.", "Electrons between the atoms, as in an electride, count as an atom's unless the density has a maximum there.", "The remaining notes are on the crystal's structure and ground state.", "r²SCAN can give a metal moments that are too large, or that the real one lacks, and can choose the wrong order.", "r²SCAN puts the magnetic metals Cr, Fe and Co too low in energy beside many of their compounds, so this crystal's energy above the hull may be too high."], "caution": "The crystal's structure or ground state is in some doubt; see the notes after the results.", "values": {"mean_charges_e": {"Co": 0.33, "Zn": 0.28, "C": -1.19, "N": -1.37}, "charges_of_unlike_sites_e": {"Co1": 0.37, "Co2": 0.29, "Co3": 0.34}, "mean_basin_volumes_Å3": {"Co": 10.6, "Zn": 11.9, "C": 7.8, "N": 7.7}}, "structure": {"cell": {"a": 3.717, "c": 7.459}, "sites": [["Co", "2e", 0, 0.5, 0.5], ["Co", "2f", 0, 0.5, 0], ["Co", "2g", 0, 0, 0.2502], ["Zn", "2h", 0.5, 0.5, 0.247], ["C", "1a", 0, 0, 0], ["N", "1b", 0, 0, 0.5]], "relaxed_in": "r²SCAN", "starting_structure": "a calculated one, made by putting other elements into a structure from the Materials Project or the Crystallography Open Database and relaxing it with the learned potential PET-OMat"}, "ground_state": {"method": "r²SCAN", "program": "our DFT code", "energy_above_hull_meV_per_atom": 78, "magnetic_order": "ferromagnetic", "kind_of_order_is_decided_in_this_method": false}, "notes_on_the_results": {"notes": ["The remaining notes are on the crystal's structure and ground state.", "The magnetic order is undecided, since the lowest states are too close to rank with confidence."]}, "run_times": {"this_property": ["Our DFT code, r²SCAN single point with Bader charges (10 atoms, 968 k-points, spin-polarised): 35 s on 16 vCPUs (AMD EPYC)."]}}